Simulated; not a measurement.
{"formula": "C10H28Cl4P4Si", "space_group": "P-1", "property": "refractive index and optical absorption", "method": {"name": "r²SCAN+rVV10 by independent particles, moved to HSE06's gap, without excitons, local fields, phonons or spin–orbit coupling", "program": "dft", "known_error": "In our tests on three crystals of molecules or rare-gas atoms the refractive index was 6 to 9% too high, partly because their relaxed cells are denser than the measured ones."}, "notes": ["The onsets rest on HSE06's gap, which is too narrow in such crystals, and leave out excitons, which lower a real edge and so take back much of that error, or reverse it. In our two tests, that gap lay 0.3 and 0.4 eV above the measured edge of absorption.", "Coordinates of k are in the reciprocal axes of the conventional cell.", "The remaining notes are on the crystal's structure and ground state.", "In a crystal of molecules, the gap in r²SCAN+rVV10 was typically 35 to 45% narrower than by G₀W₀ in our tests."], "caution": "Some of these results are doubtful; see the notes after them.", "structure": {"cell": {"a": 6.585, "b": 8.539, "c": 8.982, "alpha": 90.1, "beta": 89.89, "gamma": 87.19}, "sites": [["Si", "1a", 0, 0, 0], ["C", "2i", 0.0193, 0.3613, 0.8247], ["C", "2i", 0.1864, 0.6594, 0.5517], ["C", "2i", 0.2753, 0.8427, 0.3008], ["C", "2i", 0.3536, 0.6851, 0.0209], ["C", "2i", 0.4287, 0.2202, 0.4785], ["P", "2i", 0.1568, 0.7875, 0.1282], ["P", "2i", 0.3873, 0.6747, 0.4109], ["H", "2i", 0.0463, 0.6229, 0.5005], ["H", "2i", 0.0989, 0.3953, 0.9248], ["H", "2i", 0.066, 0.537, 0.2215], ["H", "2i", 0.1307, 0.315, 0.7442], ["H", "2i", 0.1554, 0.7704, 0.6101], ["H", "2i", 0.1658, 0.9152, 0.366], ["H", "2i", 0.2368, 0.5705, 0.6325], ["H", "2i", 0.293, 0.6547, 0.9122], ["H", "2i", 0.3112, 0.175, 0.5504], ["H", "2i", 0.3571, 0.3022, 0.3991], ["H", "2i", 0.3977, 0.9175, 0.2682], ["H", "2i", 0.4032, 0.5794, 0.0816], ["H", "2i", 0.4813, 0.7599, 0.0047], ["H", "2i", 0.4975, 0.8768, 0.5837], ["Cl", "2i", 0.1489, 0.1753, 0.1426], ["Cl", "2i", 0.2549, 0.0058, 0.8356]], "relaxed_in": "r²SCAN+rVV10", "starting_structure": "a measured one from the Crystallography Open Database"}, "values": {"refractive_index_at_long_wavelengths": 1.73, "electronic_permittivity": 3.0, "refractive_index_at_589_nm": 1.76, "refractive_index_at_589_nm_by_polarisation": {"at 29° from b": 1.73, "at 32° from a": 1.76, "at 29° from c": 1.78}, "birefringence_at_long_wavelengths": 0.042, "birefringence_at_589_nm": 0.047, "abbe_number": 38, "onset_of_direct_absorption_at_1_per_μm_eV": 4.71, "onset_above_band_gap_eV": 0.18, "onset_of_direct_absorption_at_10_per_μm_eV": 5.74, "direct_absorption_at_589_nm_per_μm": 0, "efficiency_of_an_ideal_solar_cell_0.5_μm_thick_by_direct_absorption_percent": 0.0}, "ground_state": {"method": "r²SCAN+rVV10", "program": "dft", "energy_above_hull_meV_per_atom": 34, "magnetic_order": "none"}, "notes_on_the_results": {"notes": ["Every transition is moved up by 0.76 eV, which makes the least direct gap 4.60 eV, as in HSE06. The band gap in HSE06 is 4.53 eV, and without phonons nothing is absorbed between the two.", "The transition across r²SCAN+rVV10's least direct gap, at a point near k = (0.18, 0.37, 0.21), is weak: its Kane energy 2|p|²/m is 0.05 eV, as a mean over polarisations. The first transition at that point whose mean Kane energy is 1 eV or more lies 2.35 eV higher.", "Some polarisation reaches 1 per μm at 4.63 eV, but from 5.14 to 5.47 eV none does, and only at 5.90 eV do they all. The first polarisation lies at 15° from c and the last at 23° from a, 83° apart. In between, the strongest absorption falls back to 0.00 per μm, at 5.34 eV.", "Up to 12 eV, the mean ε₂, smoothed by 0.1 eV, has 5 peaks, of which the lowest in energy and the most prominent are 1.4 at 6.2 eV, 2.7 at 7.6 eV, 2.9 at 8.2 eV and 3.7 at 9.3 eV.", "A weaker band lies below the main absorption, and the onset at 1 per μm may be either's."]}, "run_times": {"this_property": ["HSE06 single point with band energies (47 atoms, 12 k-points, bands at 9 k-points): 57 s on 16 vCPUs (Intel Xeon).", "r²SCAN+rVV10 single point with independent-particle optics (47 atoms, 40 k-points, 179 bands, k·p interpolation between the k-points): 51 s on 16 vCPUs (Intel Xeon).", "r²SCAN+rVV10 single point with independent-particle optics (47 atoms, 40 k-points, 1 k-point for the optics, 73 empty bands): 14 s on 16 vCPUs (AMD EPYC).", "Together these used 33 vCPU-minutes."]}}